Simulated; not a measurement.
{"material": "amorphous SiO₂/largely crystalline HfO₂ with an oxide layer of 75% La and 25% Sm", "family": "dipole layers between amorphous silica and largely crystalline hafnia", "design": {"dopant": "La", "codopant": "Sm", "share": 25}, "added_cations_1e14_per_cm2": {"La": 5.44, "Sm": 1.81}, "method": "Learned potentials made this structure. NEP89 quenched the two films, and PET-MAD relaxed them, and then, with every mass set to 25 u, melted the middle of the stack at 5000 K, held it at 3200 K for 4.5 ps, cooled it to 1400 K in 9 ps and then to 100 K, and relaxed it. r²SCAN in our DFT code at 500 eV (PAW, Γ point, dipole correction) then relaxed it for up to 12 steps, towards 0.12 eV/Å. Atoms tagged 0 stayed where the potentials put them, and those tagged 2 moved as one body. The undoped stacks' and crystalline oxides' values were calculated beforehand in our DFT code, with the same PAW files. A threshold shift is the vacuum step of a blank, which is the same stack with a layer of HfO₂, less this stack's. The learned potential is poor for open 4f shells, so it melted Y in place of Sm, and only the DFT relaxation tells the two apart. There Sm is trivalent, with its 4f electrons held in the core, so their levels are left out of the gap.", "check_against_measurements": "This method missed its check: for six elements, differences between mean shifts were 0.32 V off, where 0.25 was allowed and predicting no change gives 0.44. That supports a large change's direction, and not its size. The other quantities are unchecked. No measured shift was compared for Sm.", "limits": "There is no silicon channel, gate metal or fixed charge, and the layer was put at the interface by hand. The potentials have no explicit long-range electrostatics. PET-MAD's energies favour large dipoles more than r²SCAN's do, so it probably exaggerates differences between layers. The slab's free faces can set its gap. The melt's height is fixed by an assumed volume for each oxide, which the added thickness mostly repeats.", "note": "This is one small glass. Its step scatters from glass to glass by 0.6 to 1.2 V, depending on the layer, so only the mean of many is a prediction. A state's shares are as our DFT code divides it among the atoms, and another division would give other shares.", "caution": "Some of these results are doubtful; see the notes after them.", "zero_of_the_shifts": "The blank only adds HfO₂ to HfO₂, which should shift nothing, yet its vacuum step lies 0.26 ± 0.05 V from that of the stack with no layer, for an unknown cause. So the zero of these shifts is unsure by about that much, and those from the blank were mostly more negative than the measured ones.", "threshold_shift_of_all_cells_V": {"mean": -0.629, "standard_error": 0.072, "cells": 127, "mean_from_the_stack_with_no_layer": -0.373}, "r2SCAN": {"vacuum_step_hafnia_less_silica_eV": -0.206, "slab_gap_eV": 4.213, "highest_filled_state_shares": {"Si": 0.0, "O": 0.95, "Hf": 0.05, "La": 0.0, "Sm": 0.0}, "lowest_empty_state_shares": {"Si": 0.11, "O": 0.56, "Hf": 0.19, "La": 0.13, "Sm": 0.01}, "threshold_shift_V": -1.061, "largest_force_left_eV_per_angstrom": 0.09, "dopants": {"La": {"effective_coordination_number": 4.77, "oxygen_bond_angstrom": 2.388, "share_of_its_oxygens_on_Si": 0.36, "share_of_its_oxygens_on_Hf": 0.64}, "Sm": {"effective_coordination_number": 6.1, "oxygen_bond_angstrom": 2.374, "share_of_its_oxygens_on_Si": 0.42, "share_of_its_oxygens_on_Hf": 0.58}}, "Si_O_Si_bridges": 41, "oxygens_on_one_Si": 13, "O_O_bonds": 0}, "structure_from_the_learned_potentials": {"cell_angstrom": [10.5, 10.5, 30.0], "elements": "Si O Si O O O O O O Si O O Si O O O Si O O O Si O O O Si O O O O O Si O Si Si Si Si Si Si O O O O O Si Si O O O Si O O Si O Si Si O O Si O Si O O O O Si O O O O O Si O O O O Hf O O O O Hf O O Hf O Hf Hf O O O O O Hf O Hf O Hf O Hf Hf Hf O Hf O Hf O Hf O Hf O O Hf O O Hf O Hf O O O O O O Hf Hf Hf Hf O O O O Hf O O O O O O O O O Hf O O La La Sm O La O La O O O O O O O La O Sm O O La", "tags": "11010110011110111000000011111010111100011100100100101001100110111001000112222112122212121111211211121212221122211211221112111221122222221111221211111111111111111111", "positions_angstrom": [[4.608, 1.531, 15.848], [7.884, 6.846, 13.285], [9.562, 9.841, 6.744], [5.51, 5.468, 11.817], [8.583, 8.67, 6.136], [8.7, 1.952, 13.106], [1.571, 1.786, 12.174], [3.155, 3.699, 8.299], [9.185, 4.072, 6.039], [3.897, 5.365, 11.738], [0.527, 9.718, 9.936], [1.453, 3.138, 10.079], [7.947, 7.454, 9.78], [2.905, 9.26, 8.031], [2.935, 10.456, 10.413], [5.942, 3.651, 10.068], [2.121, 9.36, 9.513], [1.441, 1.63, 7.734], [7.373, 2.01, 6.218], [2.531, 6.176, 7.749], [7.741, 3.559, 6.67], [5.068, 5.57, 8.028], [2.299, 7.861, 5.808], [6.284, 1.317, 8.49], [2.581, 0.522, 11.906], [0.86, 4.44, 12.406], [9.575, 7.463, 9.69], [4.238, 2.59, 14.573], [8.082, 9.509, 13.296], [8.574, 0.166, 7.76], [7.234, 8.301, 12.698], [7.752, 3.458, 8.326], [7.412, 6.124, 14.717], [6.898, 2.538, 9.352], [4.534, 2.48, 12.994], [7.673, 2.552, 12.064], [7.122, 0.737, 7.233], [2.515, 6.272, 6.131], [0.587, 4.054, 7.754], [0.009, 7.908, 12.085], [4.481, 2.37, 17.223], [3.461, 5.471, 10.184], [2.121, 0.061, 5.83], [1.067, 1.28, 6.166], [6.692, 4.872, 10.893], [4.037, 5.784, 5.654], [10.129, 0.573, 5.831], [1.885, 7.831, 10.11], [3.575, 5.255, 8.583], [0.416, 9.106, 7.255], [6.136, 2.561, 12.768], [7.108, 8.424, 6.834], [7.857, 4.171, 11.806], [5.492, 5.781, 6.468], [1.964, 9.177, 6.705], [7.416, 8.266, 11.069], [7.333, 7.188, 15.957], [1.657, 3.068, 8.471], [7.347, 8.009, 8.394], [1.663, 3.323, 11.671], [7.405, 5.933, 9.941], [6.373, 9.893, 6.675], [3.177, 6.326, 12.751], [3.503, 3.655, 12.124], [0.289, 8.164, 10.531], [0.985, 2.749, 5.456], [1.237, 5.369, 5.583], [7.692, 1.853, 10.6], [6.233, 7.219, 6.202], [6.572, 4.59, 6.142], [0.334, 4.105, 6.154], [5.707, 8.349, 13.173], [10.4, 8.003, 14.792], [2.494, 8.21, 22.723], [0.731, 3.277, 24.538], [4.243, 7.096, 23.01], [5.989, 5.69, 22.524], [8.876, 4.453, 19.545], [4.299, 1.509, 20.868], [7.747, 0.47, 24.475], [5.962, 0.461, 20.31], [4.239, 3.281, 24.536], [0.738, 0.468, 24.481], [4.237, 1.846, 23.012], [0.655, 7.08, 20.682], [0.743, 7.094, 23.016], [0.255, 0.996, 17.066], [7.735, 3.28, 24.534], [9.099, 0.55, 15.948], [7.747, 3.535, 17.227], [0.674, 1.967, 20.89], [7.571, 7.08, 18.57], [9.485, 4.429, 24.111], [3.373, 4.773, 17.045], [6.024, 7.086, 20.058], [2.481, 0.433, 22.526], [9.755, 0.465, 20.422], [2.228, 7.95, 18.316], [7.779, 2.801, 19.069], [2.485, 4.428, 24.112], [2.456, 1.138, 20.13], [5.987, 2.961, 22.716], [9.279, 7.577, 19.723], [4.236, 5.72, 24.478], [0.733, 1.843, 23.009], [4.249, 8.529, 24.538], [0.964, 7.653, 16.427], [5.15, 5.744, 18.758], [5.988, 4.43, 24.106], [7.743, 8.529, 24.536], [5.994, 8.213, 22.715], [1.583, 4.208, 16.457], [9.635, 1.567, 18.701], [9.486, 5.689, 22.531], [3.143, 9.652, 17.411], [6.154, 9.065, 19.883], [9.496, 9.682, 24.107], [9.496, 8.211, 22.723], [2.673, 3.269, 19.582], [6.762, 0.906, 18.541], [3.535, 9.899, 19.53], [0.748, 8.526, 24.544], [5.979, 3.275, 19.631], [4.341, 3.788, 18.642], [2.387, 8.3, 20.252], [7.738, 1.845, 23.005], [5.996, 9.678, 24.106], [7.81, 7.02, 20.983], [1.062, 9.706, 16.547], [5.99, 0.437, 22.524], [7.734, 5.722, 24.483], [7.743, 7.096, 23.011], [4.24, 0.47, 24.48], [2.484, 2.957, 22.726], [9.492, 0.436, 22.52], [2.479, 5.685, 22.528], [1.036, 9.927, 20.416], [5.024, 8.845, 17.269], [4.094, 7.332, 20.844], [6.12, 0.98, 15.645], [0.737, 5.718, 24.488], [2.494, 9.679, 24.112], [7.832, 1.433, 20.84], [9.485, 2.964, 22.718], [4.883, 6.558, 16.553], [7.766, 2.482, 15.219], [8.717, 5.505, 17.378], [6.054, 5.285, 14.826], [7.209, 9.514, 17.26], [0.805, 2.456, 15.892], [3.575, 8.417, 13.658], [2.943, 7.928, 15.837], [2.035, 0.934, 18.171], [4.043, 1.064, 12.399], [8.747, 5.174, 14.999], [10.079, 7.219, 17.866], [8.948, 9.449, 19.412], [1.98, 9.89, 12.85], [10.101, 10.09, 13.771], [1.061, 5.767, 15.398], [10.306, 6.16, 13.508], [3.582, 0.29, 15.768], [0.434, 4.603, 17.926], [0.571, 4.401, 20.268]]}, "structure_after_r2SCAN": {"cell_angstrom": [10.5, 10.5, 30.0], "elements": "Si O Si O O O O O O Si O O Si O O O Si O O O Si O O O Si O O O O O Si O Si Si Si Si Si Si O O O O O Si Si O O O Si O O Si O Si Si O O Si O Si O O O O Si O O O O O Si O O O O Hf O O O O Hf O O Hf O Hf Hf O O O O O Hf O Hf O Hf O Hf Hf Hf O Hf O Hf O Hf O Hf O O Hf O O Hf O Hf O O O O O O Hf Hf Hf Hf O O O O Hf O O O O O O O O O Hf O O La La Sm O La O La O O O O O O O La O Sm O O La", "tags": "11010110011110111000000011111010111100011100100100101001100110111001000112222112122212121111211211121212221122211211221112111221122222221111221211111111111111111111", "positions_angstrom": [[4.808, 1.323, 15.744], [8.036, 6.754, 13.201], [9.562, 9.841, 6.744], [5.578, 5.496, 11.759], [8.583, 8.67, 6.136], [8.897, 1.942, 12.977], [1.764, 1.693, 12.148], [3.155, 3.699, 8.299], [9.185, 4.072, 6.039], [3.969, 5.353, 11.736], [0.584, 9.728, 9.916], [1.496, 3.066, 10.074], [8.006, 7.439, 9.748], [2.905, 9.26, 8.031], [3.05, 10.407, 10.358], [5.965, 3.639, 10.063], [2.168, 9.34, 9.513], [1.441, 1.63, 7.734], [7.373, 2.01, 6.218], [2.531, 6.176, 7.749], [7.741, 3.559, 6.67], [5.068, 5.57, 8.028], [2.299, 7.861, 5.808], [6.284, 1.317, 8.49], [2.784, 0.452, 11.867], [1.045, 4.333, 12.389], [9.631, 7.455, 9.591], [4.335, 2.43, 14.533], [8.268, 9.423, 13.317], [8.574, 0.166, 7.76], [7.414, 8.24, 12.682], [7.752, 3.458, 8.326], [7.542, 5.931, 14.571], [6.915, 2.525, 9.353], [4.695, 2.419, 12.964], [7.803, 2.554, 12.02], [7.122, 0.737, 7.233], [2.515, 6.272, 6.131], [0.587, 4.054, 7.754], [0.029, 7.921, 12.012], [4.712, 2.099, 17.16], [3.482, 5.446, 10.188], [2.121, 0.061, 5.83], [1.067, 1.28, 6.166], [6.751, 4.866, 10.853], [4.037, 5.784, 5.654], [10.129, 0.573, 5.831], [1.904, 7.802, 10.054], [3.575, 5.255, 8.583], [0.416, 9.106, 7.255], [6.291, 2.544, 12.764], [7.108, 8.424, 6.834], [7.944, 4.168, 11.725], [5.492, 5.781, 6.468], [1.964, 9.177, 6.705], [7.544, 8.264, 11.046], [7.601, 6.917, 15.878], [1.657, 3.068, 8.471], [7.347, 8.009, 8.394], [1.833, 3.222, 11.646], [7.459, 5.923, 9.891], [6.373, 9.893, 6.675], [3.245, 6.307, 12.751], [3.643, 3.607, 12.107], [0.318, 8.159, 10.465], [0.985, 2.749, 5.456], [1.237, 5.369, 5.583], [7.75, 1.841, 10.558], [6.233, 7.219, 6.202], [6.572, 4.59, 6.142], [0.334, 4.105, 6.154], [5.894, 8.28, 13.157], [10.751, 7.879, 14.744], [2.84, 7.962, 22.649], [1.077, 3.029, 24.464], [4.589, 6.848, 22.936], [6.335, 5.442, 22.45], [9.173, 4.249, 19.474], [4.637, 1.271, 20.81], [8.093, 0.222, 24.401], [6.299, 0.256, 20.236], [4.585, 3.033, 24.463], [1.084, 0.22, 24.407], [4.583, 1.597, 22.938], [1.008, 6.847, 20.627], [1.089, 6.846, 22.943], [0.576, 0.786, 17.025], [8.081, 3.031, 24.46], [9.426, 0.291, 15.905], [8.027, 3.282, 17.145], [1.003, 1.74, 20.823], [7.895, 6.92, 18.486], [9.832, 4.181, 24.038], [3.646, 4.544, 16.973], [6.355, 6.87, 19.979], [2.828, 0.185, 22.453], [10.085, 0.233, 20.357], [2.563, 7.737, 18.276], [8.114, 2.586, 18.999], [2.831, 4.18, 24.038], [2.792, 0.933, 20.075], [6.333, 2.713, 22.643], [9.621, 7.317, 19.694], [4.582, 5.472, 24.404], [1.079, 1.595, 22.936], [4.595, 8.28, 24.464], [1.264, 7.454, 16.412], [5.496, 5.493, 18.692], [6.334, 4.182, 24.032], [8.089, 8.281, 24.462], [6.34, 7.965, 22.641], [1.86, 3.971, 16.385], [9.955, 1.342, 18.639], [9.832, 5.441, 22.457], [3.448, 9.45, 17.391], [6.488, 8.857, 19.805], [9.842, 9.433, 24.033], [9.843, 7.963, 22.649], [3.03, 3.049, 19.555], [7.109, 0.664, 18.458], [3.862, 9.688, 19.468], [1.094, 8.278, 24.47], [6.285, 2.981, 19.532], [4.66, 3.554, 18.562], [2.724, 8.088, 20.21], [8.084, 1.597, 22.932], [6.342, 9.43, 24.033], [8.126, 6.781, 20.909], [1.363, 9.487, 16.564], [6.336, 0.188, 22.45], [8.08, 5.474, 24.41], [8.089, 6.848, 22.937], [4.586, 0.222, 24.406], [2.83, 2.709, 22.652], [9.838, 0.188, 22.446], [2.825, 5.437, 22.454], [1.375, 9.709, 20.351], [5.316, 8.645, 17.191], [4.437, 7.114, 20.769], [6.311, 0.818, 15.46], [1.083, 5.47, 24.414], [2.84, 9.431, 24.038], [8.176, 1.211, 20.767], [9.831, 2.715, 22.644], [5.127, 6.343, 16.505], [8.088, 2.153, 15.174], [9.021, 5.306, 17.201], [6.105, 5.242, 14.63], [7.53, 9.221, 17.288], [1.067, 2.232, 15.805], [3.806, 8.41, 13.724], [3.21, 7.672, 15.813], [2.347, 0.741, 18.118], [4.251, 1.018, 12.292], [8.817, 4.896, 14.775], [10.438, 6.983, 17.865], [9.298, 9.189, 19.396], [2.208, 9.793, 12.788], [10.349, 9.909, 13.691], [1.104, 5.535, 15.476], [10.468, 6.03, 13.435], [3.812, 0.043, 15.662], [0.786, 4.267, 17.914], [0.902, 4.162, 20.231]]}, "notes_on_the_results": {"known_limit": "Where our DFT code holds a lanthanide's 4f shell in the core, it uses pslibrary's PAW files with an added f projector. That projector was set by agreement with VASP, so a repeat in VASP isn't wholly independent. "}, "run_times": ["melt and quench of 2 cells with the learned potential PET-MAD, 64 runs (164 atoms): 2,258 to 6,462 s each on 4 vCPUs (AMD EPYC, Intel Xeon).", "r²SCAN relaxation in our DFT code, 128 runs (164 atoms): 135 to 974 s each on 16 vCPUs (AMD EPYC, Intel Xeon).", "HSE06 single point in our DFT code, 4 runs (164 atoms): 419 to 680 s each on 16 vCPUs (AMD EPYC, Intel Xeon)."]}